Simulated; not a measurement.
{"formula": "RbAu", "space_group": "Pm-3m", "property": "surface energy and band edges", "of": {"face": "(1 0 0)", "termination": "half a plane of Au, with Rb at 2.05 Å beneath it as cut"}, "method": {"name": "r²SCAN on a slab, with HSE06 for the band edges that are marked so", "program": "dft", "known_error": "In our tests on ten faces, ionisation energies were on average 0.4 eV off in HSE06 and 0.8 in r²SCAN, and up to 1.1 and 1.7 too low (MgO), and seven faces' affinities 0.3 and 0.4 eV off on average, and up to 0.9 and 1.2; the surface energy is untested."}, "notes": ["The cut leaves half of one plane on each side, and a face that ends in a whole plane can have very different values.", "The cut breaks 23.8 Rb–Au (3.55 Å) and 6.0 Rb–Rb (4.10 Å) bonds per nm², for the two new faces together.", "The slab is bare and stoichiometric. A learned potential (PET-OMat) chose its cut and starting positions, from which r²SCAN relaxed it, with its middle held. A reconstruction may have been missed.", "The values leave out spin–orbit coupling.", "The remaining notes are on the crystal's structure and ground state.", "A real form can lie above another if it is made at high pressure or temperature. DFT can also misrank two forms, as r²SCAN puts rutile above anatase, and hcp Co above bcc.", "In an intermetallic compound, boride, carbide or silicide of a transition metal, the gap in r²SCAN can be too wide as well as too narrow."], "caution": "The crystal's structure or ground state is in some doubt; see the notes after the results.", "values": {"surface_energy_J_per_m2": 0.34, "ionisation_energy_eV": 4.81, "electron_affinity_eV": 4.28, "ionisation_energy_hse06_eV": 4.52, "electron_affinity_hse06_eV": 4.21, "gap_at_face_eV": 0.53, "tensile_surface_stress_averaged_over_directions_N_per_m": -0.4, "outer_atoms_move_out_from_slab_middle_A": {"Au": -0.43}}, "structure": {"cell": {"a": 4.098}, "sites": [["Rb", "1a", 0, 0, 0], ["Au", "1b", 0.5, 0.5, 0.5]], "relaxed_in": "r²SCAN", "starting_structure": "a measured one from the Crystallography Open Database", "slab": {"atoms": 24, "thickness_A": 24.6, "surface_cell": {"a": 5.8, "b": 5.8, "gamma": 90.0}}}, "ground_state": {"method": "r²SCAN", "program": "dft", "energy_above_hull_meV_per_atom": 24, "magnetic_order": "none"}, "notes_on_the_results": {"notes": ["Another cut of this face gives 0.35 J/m².", "The remaining notes are on the crystal's structure and ground state.", "The crystal lies 24 meV per atom above another structure of this formula, one from Alexandria in space group Cmcm."]}, "run_times": {"this_property": ["The learned potential PET-OMat, first guess at the structure, which DFT may not use (2 atoms): 7 s on 4 vCPUs (AMD EPYC).", "The learned potential PET-OMat, screening and relaxations of candidate slabs, 4 runs (at most 128 atoms): from 18 s (1 face) to 78 s (8 faces) on 16 vCPUs, summing to 2.2 min.", "r²SCAN relaxation in a fixed cell, 4 runs (cell with vacuum): from 13 s (10 atoms, 12 k-points, 4 steps) to 17 s (16 atoms, 9 k-points, 3 steps) on 4 vCPUs (AMD EPYC), summing to 60 s.", "r²SCAN relaxation in a fixed cell, 5 runs (cell with vacuum): from 14 s (24 atoms, 9 k-points, 3 steps) to 70 s (36 atoms, 6 k-points, 10 steps) on 16 vCPUs (AMD EPYC), summing to 2.1 min.", "r²SCAN single point, 18 runs: from 6 s (2 atoms, 180 k-points) to 38 s (24 atoms, 12 k-points, cell with vacuum) on 4 vCPUs (AMD EPYC), summing to 4.9 min.", "r²SCAN single point (36 atoms, 12 k-points, cell with vacuum): 33 s on 16 vCPUs (AMD EPYC).", "r²SCAN single point with band energies, 4 runs (cell with vacuum): from 20 s (24 atoms, 25 k-points, bands at 17 k-points) to 33 s (24 atoms, 12 k-points, bands at 22 k-points) on 16 vCPUs (AMD EPYC), summing to 97 s.", "r²SCAN single point with band energies, 2 runs (2 atoms, bands at 1 k-point): 3 s (5×5×5 k-mesh) and 4 s (256 k-points) on 4 vCPUs (AMD EPYC).", "HSE06 single point (2 atoms, 256 k-points): 4 s on 16 vCPUs (AMD EPYC).", "HSE06 single point, 4 runs (cell with vacuum): from 13 s (10 atoms, 12 k-points) to 30 s (18 atoms, 6 k-points) on 16 vCPUs (AMD EPYC), summing to 87 s.", "Together these used 2.6 vCPU-hours.", "These runs were for 5 cuts of its faces together."]}}